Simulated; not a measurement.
{"formula": "Sn4TeS3", "space_group": "Pm", "property": "refractive index and optical absorption", "method": {"name": "r²SCAN+rVV10 by independent particles, moved to HSE06's gap, without excitons, local fields, phonons or spin–orbit coupling", "program": "dft", "known_error": "In our tests on 54 crystals with direct gaps over 1.2 eV, it missed the refractive index measured below the gap by 3% on average, while Abbe numbers were about a quarter too high, and absorption near the edge was often only half the measured."}, "notes": ["Local fields would lower the index and the absorption most for light polarised perpendicular to its layers. In our tests on four layered semiconductors, that index less the one within the layers was 0.2 to 0.6 too high, so a large birefringence may be half the real one, and a small one many times too small or of the wrong sign. If p, d or f levels of Te form a band edge, spin–orbit coupling mixes them, which can brighten a weak or forbidden transition, though not one that parity forbids.", "Coordinates of k are in the reciprocal axes of the conventional cell.", "The remaining notes are on the crystal's structure and ground state.", "Without spin–orbit coupling, a narrow gap in r²SCAN+rVV10 of a compound of Sb, Te, Hg or Tl can be too wide as well as too narrow."], "caution": "Some of these results are doubtful; see the notes after them.", "structure": {"cell": {"a": 4.664, "b": 4.065, "c": 11.295, "beta": 90.16}, "sites": [["Sn", "1a", 0, 0, 0], ["Sn", "1a", 0.1955, 0, 0.4691], ["Sn", "1b", 0.4037, 0.5, 0.7254], ["Sn", "1b", 0.702, 0.5, 0.2116], ["Te", "1a", 0.8493, 0, 0.7415], ["S", "1a", 0.3414, 0, 0.2413], ["S", "1b", 0.351, 0.5, 0.9572], ["S", "1b", 0.8361, 0.5, 0.4359]], "relaxed_in": "r²SCAN+rVV10", "starting_structure": "a calculated one, made by putting other elements into a structure from the Materials Project or the Crystallography Open Database and relaxing it with the learned potential PET-OMat"}, "values": {"refractive_index_at_long_wavelengths": 3.86, "electronic_permittivity": 14.9, "refractive_index_at_589_nm": 5.29, "refractive_index_at_589_nm_by_polarisation": {"at 3° from c": 4.79, "along b": 5.23, "nearly perpendicular to the bc plane": 5.83}, "birefringence_at_long_wavelengths": 0.238, "birefringence_at_589_nm": 1.032, "abbe_number": null, "onset_of_direct_absorption_at_1_per_μm_eV": 1.16, "onset_above_band_gap_eV": 0.43, "onset_of_direct_absorption_at_10_per_μm_eV": 1.81, "direct_absorption_at_589_nm_per_μm": 43, "efficiency_of_an_ideal_solar_cell_0.5_μm_thick_by_direct_absorption_percent": 17.1}, "ground_state": {"method": "r²SCAN+rVV10", "program": "dft", "energy_above_hull_meV_per_atom": 32, "magnetic_order": "none"}, "notes_on_the_results": {"notes": ["Every transition is moved up by 0.19 eV, which makes the least direct gap 1.12 eV, as in HSE06. The band gap in HSE06 is 0.73 eV, and without phonons nothing is absorbed between the two.", "The transition across r²SCAN+rVV10's least direct gap, at a point near k = (0.44, 0, −0.28), is weak: its Kane energy 2|p|²/m is 0.69 eV, as a mean over polarisations. The first transition at that point whose mean Kane energy is 1 eV or more lies 0.73 eV higher.", "The polarisations' onsets lie close together: their spread, from where one reaches 1 per μm to where all do, is 0.04 eV.", "Up to 8 eV, the mean ε₂, smoothed, has a peak of 24 at 2.3 eV.", "Light of 589 nm lies above the direct gap, so the index there is the real part of a complex one, which we haven't tested and which can change fast with the wavelength. The mean index doesn't rise from 656 nm to 486, where it is 5.33 and 3.80, so it has no Abbe number.", "Sunlight (AM1.5G) offers 58.8 mA/cm² above the band gap of 0.73 eV, of which a film 500 nm thick on a mirror, with no reflection at its front, absorbs 41.8 by direct transitions. With only the radiative loss of a perfect absorber with that gap, a film's efficiency would be 17.1%. With so indirect a gap a real film also absorbs with a phonon's help, as silicon does, and could be far more efficient.", "Spin–orbit coupling, which is left out, narrows the least direct gap by 0.07 eV, and may move the onsets by as much.", "The onsets share the error of HSE06's gap. In our tests on 27 semiconductors to which it gave under 1 eV, HSE06 missed the measured gap by 0.2 eV on average."]}, "run_times": {"this_property": ["HSE06 single point with band energies (8 atoms, 72 k-points, bands at 6 k-points): 24 s on 16 vCPUs (AMD EPYC).", "r²SCAN+rVV10 single point with independent-particle optics, 2 runs (8 atoms, 144 k-points): 45 s (1 k-point for the optics, 13 empty bands) and 11 min (39 empty bands) on 4 vCPUs (AMD EPYC).", "Together these used 53 vCPU-minutes."]}}